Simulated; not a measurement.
{"formula": "Ni3Sb4O6F6", "space_group": "I-43m", "property": "vacancy", "of": {"defect": "Ni vacancy", "charge": 0}, "method": {"name": "r²SCAN+U (U = 2.4 eV on Ni) supercell, relaxed in a fixed cell", "program": "dft", "known_error": ""}, "notes": ["Only the neutral defect was calculated, though in a crystal with a gap a charged one may cost less.", "The values leave out spin–orbit coupling.", "The remaining notes are on the crystal's structure and ground state.", "In our tests on oxides of divalent Mn or Ni, the gap in r²SCAN with a U was mostly too narrow, by up to 1.8 eV.", "r²SCAN+U can choose the wrong magnetic order, or give one to a crystal that really has none."], "structure": {"cell": {"a": 8.104}, "sites": [["Ni", "6b", 0, 0.5, 0.5], ["Sb", "8c", 0.1622, 0.1622, 0.1622], ["O", "12e", 0.251, 0, 0], ["F", "12d", 0.25, 0.5, 0]], "relaxed_in": "r²SCAN+U (U = 2.4 eV on Ni)", "starting_structure": "a measured one from the Crystallography Open Database"}, "values": {"formation_energy_with_its_atom_put_in_its_element_eV": null, "element_as": null, "change_of_net_moment_muB": null}, "ground_state": {"method": "r²SCAN+U", "program": "dft", "energy_above_hull_meV_per_atom": 0, "magnetic_order": "antiferromagnetic"}, "notes_on_the_results": {"notes": ["Its energy isn't settled. It changes how the orbitals are filled over 5.7 Å away, so the supercell has left the crystal's state. In a supercell of 76 atoms that repeats every 11.5 Å, the calculation gave 4.15 eV for the vacancy, against Ni's fitted energy. The cell's net moment changed by 2.00 μB. A lone vacancy's energy in this crystal may be very different, so nothing here counts as a value. A learned potential (PET-OMat) finds the crystal itself ready to distort, which may be its own error, so DFT started from the undistorted crystal. There was no general search for other minima, and one may be lower. Two further starting structures for DFT had a new bond between two of the vacancy's anions. One of those gave the lowest form, though those anions moved apart again."]}, "run_times": {"this_property": ["The learned potential PET-OMat, relaxations of a supercell with a vacancy (75 atoms, 1 defect position): 1.8 min on 16 vCPUs (AMD EPYC).", "r²SCAN+U relaxation in a fixed cell, 11 runs (2×2×2 k-mesh, spin-polarised): from 54 s (75 atoms, 7 steps) to 25 min (75 atoms, 26 steps) on 16 vCPUs, summing to 78 min.", "r²SCAN+U single point, 2 runs (38 atoms, spin-polarised): 25 s (16 k-points) and 28 s (32 k-points) on 4 vCPUs (AMD EPYC).", "r²SCAN+U single point, 2 runs (16 k-points, spin-polarised): 96 s (75 atoms) and 1.7 min (76 atoms) on 16 vCPUs (AMD EPYC).", "Together these used 22 vCPU-hours.", "Its runs, timed or not, include those on the perfect crystal, but not any shared ones behind its element's energy."]}}